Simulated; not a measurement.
{"formula": "CdZnSn2As4", "space_group": "I-4", "property": "lattice thermal conductivity", "of": {"temperature_K": 300}, "method": {"name": "the phonons' Boltzmann equation with three-phonon, four-phonon and isotope scattering, and wave-like tunnelling between branches, on forces from r²SCAN+rVV10", "program": "The DFT code, phono3py 4.13 and FourPhonon 1.3, with our own scripts for the force constants", "known_error": "In our test of r²SCAN near 300 K on 44 crystals that are bonded in three dimensions, it lay typically 13% above single crystals' measured values and 50% above polycrystals', and one in ten was off by a factor of 2."}, "notes": ["Cd and Zn are ordered here on sites with like surroundings, over which a real sample may mix them at random. The conductivity is the ordered model's. Scattering by disorder is left out, so the disordered alloy's may be several times lower, above all where it mixes unlike masses.", "The conductivity is a mean over directions, for the perfect lattice as it is at 0 K, whether or not that survives to this temperature.", "The force constants were fitted to the forces in 178 randomly displaced supercells, without the long-range forces of Born charges, for which the crystal's gap in r²SCAN+rVV10 is too narrow.", "The strongest bonds set the cubic forces' share, which says little of a loosely held atom.", "The carriers' medians are weighted by the heat that each mode carries, and that of the free path needn't be the product of the other two. These medians follow whichever modes still carry the heat, so more scattering can raise them.", "Branches are counted from the lowest at each wavevector.", "The phonons' mesh has 1,210 wavevectors, and a listed mode's share of the heat is that of all its equivalent wavevectors together. The modes nearest Γ also stand for the longer waves that the mesh misses, so their shares, and those of the lowest frequencies, depend on the mesh. The four-phonon rates are sampled at random, so the lifetime and share of a mode that is scattered mostly that way can be far off.", "Tunnelling between branches is in the conductivity, and is left out of the shares of the heat and of the medians.", "The grains' walls are taken to scatter every phonon. The values by axis within one grain have the bulk crystal's tunnelling.", "An element's sites are numbered in the order in which the structure lists them.", "Wavevectors q are in the reciprocal axes of the conventional cell.", "The values leave out spin–orbit coupling.", "The remaining notes are on the crystal's structure and ground state.", "The ground state's two gaps alone don't show whether spin–orbit coupling has inverted the bands."], "caution": "The crystal's structure or ground state is in some doubt; see the notes after the results.", "structure": {"cell": {"a": 5.968, "c": 11.874}, "sites": [["Cd", "2a", 0, 0, 0], ["Zn", "2c", 0, 0.5, 0.25], ["Sn", "2b", 0, 0, 0.5], ["Sn", "2d", 0, 0.5, 0.75], ["As", "8g", 0.2376, 0.26, 0.3698]], "relaxed_in": "r²SCAN+rVV10", "starting_structure": "a calculated one from the Open Quantum Materials Database"}, "values": {"conductivity_W_per_m_K": 10, "conductivity_by_axis_W_per_m_K": {"a": 10, "b": 10, "c": 10}, "isotopically_pure_conductivity_W_per_m_K": 10, "conductivity_in_100_nm_grains_W_per_m_K": 3.8, "conductivity_by_axis_within_one_100_nm_grain_W_per_m_K": {"a": 3.9, "b": 3.9, "c": 3.6}, "frequency_below_which_heat_is_carried_in_100_nm_grains_cm-1": {"50%": 46, "90%": 111}, "percent_of_heat_by_the_lowest_three_branches_in_100_nm_grains": 57, "lattice_thermal_diffusivity_mm2_per_s": 6.8, "isochoric_heat_capacity_MJ_per_m3_K": 1.49, "heat_carriers": {"median_free_path_nm": 270, "median_speed_km_per_s": 2.2, "median_lifetime_ps": 120, "percent_of_heat_capacity_that_carries_half_the_heat": 0.57}, "frequency_below_which_heat_is_carried_cm-1": {"50%": 32, "90%": 79}, "percent_of_heat_by_frequency_cm-1": {"0 to 20": 26, "20 to 40": 41, "40 to 60": 18, "60 to 80": 5, "80 to 100": 4, "100 to 120": 3, "over 120": 3}, "percent_of_heat_by_branch": {"1": 30, "2": 29, "3": 22, "4": 2, "5": 2, "6": 2, "7 to 24": 13}, "modes_that_carry_the_most_heat": [{"branch": 3, "at": "q = (1/11, 0, 1/5)", "equivalent_wavevectors": 8, "frequency_cm-1": 33, "speed_km_per_s": 4.1, "lifetime_ps": 120, "percent_of_heat": 4.2}, {"branch": 2, "at": "q = (1/11, 0, 0)", "equivalent_wavevectors": 4, "frequency_cm-1": 13, "speed_km_per_s": 2.5, "lifetime_ps": 560, "percent_of_heat": 4.1}, {"branch": 3, "at": "q = (1/11, 0, 0)", "equivalent_wavevectors": 4, "frequency_cm-1": 20, "speed_km_per_s": 3.9, "lifetime_ps": 240, "percent_of_heat": 4.1}, {"branch": 3, "at": "q = (0, 0, 1/5)", "equivalent_wavevectors": 2, "frequency_cm-1": 22, "speed_km_per_s": 3.9, "lifetime_ps": 320, "percent_of_heat": 3.2}, {"branch": 2, "at": "q = (1/11, 0, 1/5)", "equivalent_wavevectors": 8, "frequency_cm-1": 19, "speed_km_per_s": 2.5, "lifetime_ps": 230, "percent_of_heat": 3.0}, {"branch": 1, "at": "q = (1/11, 0, 0)", "equivalent_wavevectors": 4, "frequency_cm-1": 13, "speed_km_per_s": 2.5, "lifetime_ps": 420, "percent_of_heat": 2.9}, {"branch": 3, "at": "q = (1/11, 1/11, 0)", "equivalent_wavevectors": 4, "frequency_cm-1": 31, "speed_km_per_s": 4.1, "lifetime_ps": 170, "percent_of_heat": 2.8}, {"branch": 1, "at": "q = (1/11, 0, 1/5)", "equivalent_wavevectors": 8, "frequency_cm-1": 13, "speed_km_per_s": 1.8, "lifetime_ps": 400, "percent_of_heat": 2.5}], "heat_capacity_weighted_anharmonic_linewidth_percent_of_frequency": 1.3, "cubic_forces_at_classical_thermal_displacements_percent_of_harmonic": 18, "four_phonon_percent_of_heat_carrying_phonons_scattering": 15, "tunnelling_percent_of_conductivity": 1}, "ground_state": {"method": "r²SCAN+rVV10", "program": "dft", "energy_above_hull_meV_per_atom": 6, "magnetic_order": "none"}, "notes_on_the_results": {"notes": ["The conductivity would be 20% higher without four-phonon scattering, and 1% lower in the relaxation-time approximation.", "Our own correction for the longest sound waves, which phono3py's mesh samples poorly, gives 15% of the conductivity.", "By the fitted force constants, the lowest optical mode at Γ is 51 cm⁻¹, moving the atoms mostly perpendicular to c, with 33% of its kinetic energy on As, 32% on Cd, 20% on Sn (15% on Sn2) and 15% on Zn; and the lowest mode of the waves that double the cell, at q = (1/2, 1/2, 0), is 40 cm⁻¹, moving the atoms mostly perpendicular to c, with 42% of its kinetic energy on Cd, 34% on As and 22% on Sn (22% on Sn1).", "A separate calculation of its harmonic spectrum, by frozen waves, found no imaginary mode at its own wavevectors.", "The remaining notes are on the crystal's structure and ground state.", "In r²SCAN+rVV10, a gap as narrow as this crystal's is often half the real one, or less."]}, "run_times": {"this_property": ["Drawing of randomly displaced supercells: 1 s on 4 vCPUs (AMD EPYC).", "r²SCAN+rVV10 single point, 182 runs: from 14 s (24 atoms, 32 k-points) to 89 s (40 atoms, 60 k-points) on 16 vCPUs (AMD EPYC), summing to 88 min.", "phono3py and FourPhonon, phonon Boltzmann transport with three-phonon scattering and randomly sampled four-phonon processes, after a fit of force constants to given forces (8 atoms, 1,210 three-phonon q-points): 4.9 min on 16 vCPUs (AMD EPYC).", "Together these used 25 vCPU-hours."]}}